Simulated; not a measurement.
{"fragment": "CH3CCHC(CH2)O", "formula": "C5H6O", "face": "NiSi(010)", "about": "Part of a network of reactions for the thermal atomic layer deposition of NiSi on itself. The slab was cut from the crystal at rev-vdW-DF2's lattice (a = 5.156, b = 3.364, c = 5.600 Å), and is 6.7 Å thick, with its lowest 40% of atoms held and Ni and Si outermost. In rev-vdW-DF2 its surface energy is 16% above that of the lowest face that was tried, (111), at chemical potentials midway between those of the film's equilibria with its two neighbouring solids. In rev-vdW-DF2's tests of this slab with Cl, CO and an adatom, a finer k-mesh than the energies' moved an energy of adsorption by up to 0.01 eV (0.9%), a wider cell (where the site was the same) by 0.05 eV (3.9%), and more held layers by 0.03 eV (2.3%), where the percentages are of those energies' mean size. Large adsorbates in the wide cell also shift the top atoms sideways, by up to 0.5 Å, which those tests don't cover. ", "method": "Plane-wave PAW DFT. rev-vdW-DF2 made the structures and vibrations, from starts that learned potentials proposed, and r²SCAN+rVV10, optB88-vdW and RPBE are single points on those structures. optB88-vdW is close kin to rev-vdW-DF2, so their agreement shows little, and RPBE has no dispersion, so it binds large fragments too weakly. A star marks what is adsorbed. Each fragment is alone in its cell on a clean face, where a film that grows is crowded and rough. Energies are electronic, with no zero-point energy unless they say so. The slab is Ni40Si40, with its lowest 32 atoms held, in a cell of 1.16 nm² by 22.5 Å, with a dipole correction. Its k-mesh is 2×2 shifted for structures and 3×3 shifted for energies, which are extrapolated from a Gaussian smearing of 0.2 eV. Each energy had a search for lower electronic states. rev-vdW-DF2's also tested for a magnet, and the other methods have spin only where it found one. Free molecules and solids were relaxed in rev-vdW-DF2 too, in cells and meshes of their own, and each method has one cutoff for them and the slab. Atoms count as bonded within 1.22 times the sum of their covalent radii plus 0.1 Å, and hollows of different stacking aren't told apart. Wavenumbers are with the slab held still, so by the reduced mass the stretch of a bond to one of its atoms is too low, by up to about half where that atom is much the lighter.", "search": "The learned potential PET-MAD relaxed 112 starts, which were made by docking it at random sites. It then tried 96 changes to the lowest. Another learned potential relaxed 144 more starts. DFT relaxed 3 of the proposed structures.", "known_errors": ["Against 9 binding energies of H, O and small molecules on Ru, Rh and Ir, derived from measurements, the mean absolute error was 0.33 eV (29% of the mean size) in rev-vdW-DF2, 0.49 (43%) in r²SCAN+rVV10, 0.33 (29%) in optB88-vdW and 0.29 (25%) in RPBE. In rev-vdW-DF2, all of them were too strong. RPBE's error is mostly that of NH₃ and two alkanes, which it binds too weakly or not at all. In rev-vdW-DF2, 7 differences between them of over 0.2 eV (0.61 on average) were 25% off, and 100% had the right sign. So rev-vdW-DF2 missed our pass mark (0.2 eV and 25%, with differences under 50% off and 85% right in sign). Trends between faces are barely tested. No measured case had a halogen, a precursor or a large ligand, or was on Mo or a compound.", "A random 75 early fragments were searched again, about three times as hard and from another seed. In rev-vdW-DF2 that found a state over 0.1 eV lower (3% of a mean formation energy) in 6 of them, by at most 0.8 eV. The larger ones among them had had about 50 to 65 starts on PET-MAD, where later ones have 112."], "formation_energy_eV": {"reaction": "5 CH4(g) + H2O(g) → CH3CCHC(CH2)O* + 8 H2(g)", "rev-vdW-DF2": 3.49, "r²SCAN+rVV10": 3.72, "optB88-vdW": 3.44, "RPBE": 5.49, "range": "2.05 eV, 51% of their mean size (0.28 eV without RPBE)", "signs": "agree"}, "in_rev-vdW-DF2": {"bonded": "C to 1 Si; O to 1 Si; C to 1 Ni; C to 1 Ni and 1 Si", "bonds_to_the_slab_Å": {"C1–Si(s)": [2.0], "O5–Si(s)": [1.71], "C6–Ni(s)": [2.12], "C8–Si(s)": [1.88], "C8–Ni(s)": [2.16]}, "own_bonds_Å": {"C1–C4": 1.47, "C4–O5": 1.33, "C4–C6": 1.41, "C6–C8": 1.44, "C8–C9": 1.51}, "bader_charge_e": -1.92, "bader_charges_e": {"C1": -0.53, "C4": 0.6, "O5": -1.36, "C6": -0.1, "C8": -0.74, "C9": 0.03}, "work_function_eV": {"clean": 5.01, "with_it": 4.34}, "d_band_centre_of_the_bonded_atoms_when_clean_eV": -1.77, "largest_move_of_a_slab_atom_Å": 0.32, "poses_and_their_eV_above_it_on_the_structures_mesh": [["C to 1 Si; O to 1 Si; C to 1 Ni; C to 1 Ni and 1 Si", 0.0], ["C to 1 Si; O to 1 Si; C to 1 Ni; C to 1 Ni and 1 Si", 0.04], ["C to 1 Ni (×2); O to 1 Si; C to 2 Si", 0.28]], "structure_Å": "C1 0.00 0.00 1.90; H2 0.83 0.36 2.52; H3 -0.96 0.42 2.24; C4 -0.05 -1.46 1.81; O5 -1.20 -2.00 1.43; C6 1.02 -2.35 2.06; H7 1.81 -1.98 2.73; C8 1.01 -3.74 1.71; C9 1.67 -4.69 2.69; H10 1.03 -4.78 3.58; H11 2.65 -4.30 3.03; H12 1.82 -5.70 2.28; Si(s) 0.41 0.70 0.08; Si(s) -1.95 -1.73 -0.07; Ni(s) 1.94 -2.57 0.15; Si(s) 0.34 -4.28 0.04"}, "run_times": ["a search for a fragment's poses with the learned potential PET-MAD (92 atoms): 662 s on 16 vCPUs (Intel Xeon).", "relaxations with a learned potential, and not DFT (92 atoms): 30 s on one shared H100.", "rev-vdW-DF2 relaxation of a slab, 4 runs (80 to 92 atoms): 40 to 335 s each on 16 vCPUs (AMD EPYC, Intel Xeon).", "rev-vdW-DF2 single point on a slab, with a search for lower electronic states, 3 runs (80 to 92 atoms): 25 to 430 s each on 16 vCPUs (AMD EPYC, Intel Xeon).", "r²SCAN+rVV10 single point on a slab, with a search for lower electronic states, 2 runs (80 to 92 atoms): 243 to 269 s each on 16 vCPUs (Intel Xeon).", "optB88-vdW single point on a slab, with a search for lower electronic states, 2 runs (80 to 92 atoms): 48 to 77 s each on 16 vCPUs (Intel Xeon).", "RPBE single point on a slab, with a search for lower electronic states, 2 runs (80 to 92 atoms): 28 to 32 s each on 16 vCPUs (AMD EPYC).", "rev-vdW-DF2 force constants of an adsorbate by finite differences in the DFT code, 2 runs (92 atoms): 392 to 710 s each on 16 vCPUs (AMD EPYC)."]}